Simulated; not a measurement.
{"formula": "Sc3GaO6", "space_group": "Cmc2_1", "property": "Seebeck coefficient against doping and temperature", "of": {"carriers": "electrons"}, "method": {"name": "Boltzmann equation at a constant relaxation time, on r²SCAN's bands with spin–orbit coupling", "program": "The DFT code and BoltzTraP2 26.3.1", "known_error": "In our only tests with gaps over 1 eV in r²SCAN, on three oxides and TiCoSb, whose gaps reach 2.2 eV, it fell short of all 14 measured coefficients, typically by a third."}, "notes": ["BoltzTraP2 interpolated the bands from 209 k-points that symmetry leaves distinct, and misses further points near the edges by about 2 meV.", "Each mass is that of one parabolic band with as many electrons and the same conductivity or Seebeck coefficient.", "The values without an axis are for grains of all orientations side by side.", "While one sign of carrier conducts, the coefficient depends on how the relaxation time changes with energy, and not on its length. The second set of values has scattering in proportion to the density of states, which in doped crystals missed measurements by more, nearly always falling short, and sometimes had the wrong sign.", "Doping only moves the Fermi level in the static crystal's bands, which is crude at 10²¹ per cm³. Phonon drag and polarons are left out, and whether the crystal can be so doped or so heated isn't calculated.", "The remaining notes are on the crystal's structure and ground state.", "The gap in r²SCAN is typically 20 to 30% too narrow, by our tests."], "caution": "Some of these results are doubtful; see the notes after them.", "structure": {"cell": {"a": 8.285, "b": 10.42, "c": 5.117}, "sites": [["Sc", "4a", 0, 0.0995, 0], ["Sc", "8b", 0.1929, 0.3967, 0.0573], ["Ga", "4a", 0, 0.3038, 0.5798], ["O", "4a", 0, 0.2844, 0.227], ["O", "4a", 0, 0.4625, 0.7453], ["O", "8b", 0.1617, 0.0236, 0.2779], ["O", "8b", 0.1639, 0.2288, 0.7737]], "relaxed_in": "r²SCAN", "starting_structure": "a calculated one from the Alexandria database"}, "values": {"net_doping_per_cm3": [1e+18, 1e+19, 1e+20, 1e+21], "seebeck_coefficient_microvolt_per_K": {"300 K": [-779, -581, -383, -190], "600 K": [-835, -636, -438, -239], "900 K": [-863, -664, -466, -267]}, "seebeck_coefficient_with_scattering_by_density_of_states_microvolt_per_K": {"300 K": [-734, -536, -339, -158], "600 K": [-833, -635, -437, -245], "900 K": [-877, -679, -481, -284]}, "seebeck_coefficient_by_axis_microvolt_per_K": {"a": {"300 K": [-790, -592, -395, -203], "600 K": [-858, -660, -461, -264], "900 K": [-889, -690, -492, -294]}, "b": {"300 K": [-762, -564, -366, -174], "600 K": [-818, -620, -422, -223], "900 K": [-841, -643, -444, -244]}, "c": {"300 K": [-779, -580, -382, -188], "600 K": [-826, -627, -429, -229], "900 K": [-851, -652, -454, -254]}}, "conductivity_over_relaxation_time_1e18_per_ohm_m_s": {"300 K": [0.0069, 0.069, 0.69, 6.4], "600 K": [0.0052, 0.052, 0.52, 5.0], "900 K": [0.0044, 0.044, 0.44, 4.2]}, "conductivity_over_relaxation_time_by_axis_1e18_per_ohm_m_s": {"a": {"300 K": [0.0057, 0.057, 0.56, 5.4], "600 K": [0.0049, 0.049, 0.49, 4.8], "900 K": [0.0047, 0.047, 0.47, 4.6]}, "b": {"300 K": [0.0038, 0.038, 0.37, 3.3], "600 K": [0.0025, 0.025, 0.25, 2.3], "900 K": [0.0019, 0.019, 0.19, 1.8]}, "c": {"300 K": [0.011, 0.11, 1.1, 11], "600 K": [0.0082, 0.082, 0.82, 7.8], "900 K": [0.0066, 0.066, 0.65, 6.3]}}, "fermi_level_above_the_conduction_band_bottom_eV": {"300 K": [-0.17, -0.12, -0.06, 0.01], "600 K": [-0.4, -0.28, -0.16, -0.04], "900 K": [-0.64, -0.46, -0.29, -0.1]}, "conductivity_mass_in_electron_masses": {"300 K": [4.1, 4.1, 4.1, 4.4], "600 K": [5.4, 5.4, 5.4, 5.7], "900 K": [6.4, 6.4, 6.5, 6.7]}, "seebeck_mass_in_electron_masses": {"300 K": [9.1, 9.1, 9.1, 8.8], "600 K": [7.0, 7.0, 7.0, 6.7], "900 K": [5.8, 5.8, 5.8, 5.6]}, "highest_power_factor_over_relaxation_time_1e10_W_per_m_K2_s": {"300 K": 23, "600 K": 29, "900 K": 30}, "doping_at_that_power_factor_per_cm3": {"300 K": 1e+21, "600 K": 1e+21, "900 K": 1e+21}, "seebeck_coefficient_at_that_power_factor_microvolt_per_K": {"300 K": -190, "600 K": -239, "900 K": -267}, "gap_of_these_bands_eV": 4.56}, "ground_state": {"method": "r²SCAN", "program": "dft", "energy_above_hull_meV_per_atom": 61, "magnetic_order": "none"}, "notes_on_the_results": {"notes": ["The bands have a gap of 4.56 eV, against a gap of 4.56 eV without spin–orbit coupling.", "Within 0.3 eV of their bottom, the conduction bands have minima at the zone-boundary point k = (0, 0, 0.5) (one valley, shared by 2 bands), at a point near k = (0, 1, 0.38) (2 valleys, 0.04 eV higher) and at a point near k = (0, 0, 0.35) (2 valleys, 0.21 eV higher). Here k is in the reciprocal axes of the conventional cell. Valleys with a barrier of under 15 meV between them count as one.", "The highest power factor is sought among the dopings of 10¹⁷ to 10²¹ per cm³ that give the coefficient the carriers' own sign, and leave the Fermi level within 0.5 eV of the gap. At 300, 600 and 900 K it is still rising at one of those limits.", "The remaining notes are on the crystal's structure and ground state.", "Another structure of this formula, one from Alexandria in space group R-3, lies 50 meV per atom below the crystal."]}, "run_times": {"this_property": ["r²SCAN+SOC single point with band energies, 3 runs (20 atoms, 48 k-points): from 24 s (bands at 42 k-points) to 72 s (bands at 179 k-points) on 16 vCPUs (AMD EPYC), summing to 2.0 min.", "BoltzTraP2, band interpolation and Boltzmann transport (20 atoms, 42 bands, 209 irreducible k-points): 12 s on 4 vCPUs (AMD EPYC).", "BoltzTraP2, band interpolation and search for valleys (20 atoms, 42 bands, 209 irreducible k-points): 4 s on 4 vCPUs (AMD EPYC).", "Together these used 33 vCPU-minutes."]}}